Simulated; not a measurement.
{"formula": "BaNiZn3", "space_group": "Cmcm", "property": "relaxed structure and formation energy", "method": {"name": "r²SCAN", "program": "dft", "known_error": "On alloys and other crystals with few anions or none in our tests, it missed measured formation enthalpies by 0.05 eV per atom and volumes by 1.5% on average. Its competing phases and elements may have used any of our builds. Put on one zero, their energies agreed within 0.13 meV per atom in nine of ten, but about one magnetic run in fifty ended in another state."}, "notes": ["A learned potential took the relaxation's first steps, and DFT finished it. No distortion of lower symmetry was looked for, except any that an order of spins or orbitals brings, so the crystal may be unstable against one.", "The hull is built from a list of measured and predicted phases of these elements, in the same method. Most of those were relaxed by a learned potential and then loosely by DFT, which in a few left the potential's cell as it was.", "In our tests the cohesive energies of 22 transition metals missed by 0.4 eV per atom on average, and a compound carries its elements' errors in proportion.", "The states at the Fermi level are averaged over about 0.1 eV.", "A label such as Zn1 counts that element's sites, in the structure's order.", "The formation energy is relative to bcc Ba, ferromagnetic fcc Ni and hcp Zn."], "caution": "Some of these results are doubtful; see the notes after them.", "structure": {"cell": {"a": 6.577, "b": 11.478, "c": 5.184}, "sites": [["Ba", "4c", 0, 0.392, 0.25], ["Ni", "4a", 0, 0, 0], ["Zn", "4c", 0, 0.8095, 0.25], ["Zn", "8g", 0.1991, 0.1381, 0.25]], "relaxed_in": "r²SCAN", "before_relaxation": {"source": "a calculated one from the Alexandria database", "space_group": "Cmcm", "cell": {"a": 6.607, "b": 11.708, "c": 5.282}, "sites": [["Ba", "4c", 0, 0.3898, 0.25], ["Ni", "4a", 0, 0, 0], ["Zn", "4c", 0, 0.8109, 0.25], ["Zn", "8g", 0.2031, 0.1369, 0.25]]}}, "values": {"formation_energy_eV_per_atom": -0.168, "energy_above_hull_meV_per_atom": 70, "cohesive_energy_eV_per_atom": 2.39, "band_gap_eV": 0.0, "states_at_fermi_level_per_eV_per_atom": 0.39, "unenhanced_sommerfeld_coefficient_mJ_per_K2_per_mol_of_atoms": 0.92, "density_g_per_cm3": 6.66, "volume_Å3_per_atom": 19.57, "magnetic_order": "none", "dimensions_of_bonding": 3, "is_polar": false, "nearest_neighbours_Å": {"Ni–Zn": 2.43, "Ba–Zn": 3.19}, "neighbours": {"Ba": "12 Zn at 3.19 to 3.47 Å and 2 Ba at 3.59 Å", "Ni": "6 Zn (4 at 2.43 and 2 at 2.54 Å) and 2 Ni at 2.59 Å", "Zn1": "2 Ni at 2.54 Å, 6 Zn (2 at 2.79 and 4 at 2.97 Å) and 4 Ba (2 at 3.42 and 2 at 3.47 Å)", "Zn2": "2 Ni at 2.43 Å, 4 Zn (1 at 2.62, 1 at 2.79 and 2 at 2.97 Å) and 4 Ba (1 at 3.19, 2 at 3.28 and 1 at 3.45 Å)"}, "shortest_distances_of_other_pairs_Å": {"Ba–Ni": 3.75}, "lowest_mixture_of_other_formulas": [{"formula": "BaNi2Zn3", "space_group": "Cmcm", "share_of_atoms": 0.6, "formation_energy_eV_per_atom": -0.235, "structure_is_from": "OQMD"}, {"formula": "BaZn5", "space_group": "Cmcm", "share_of_atoms": 0.257, "formation_energy_eV_per_atom": -0.26, "structure_is_from": "the Materials Project"}, {"formula": "Ba2Zn3", "space_group": "Immm", "share_of_atoms": 0.143, "formation_energy_eV_per_atom": -0.215, "structure_is_from": "Alexandria"}], "energy_above_that_mixture_meV_per_atom": 70}, "notes_on_the_results": {"notes": ["Another structure of this formula, one from Alexandria in space group Pm-3m, lies 35 meV per atom below the crystal. That structure has a formation energy of −0.204 eV per atom and 21.1 Å³ per atom, and is listed with 5 atoms in its primitive cell. On its own mesh of k-points, that structure's gap is zero in r²SCAN.", "No lower state came from starting with parallel or opposed spins."]}, "run_times": {"relaxation_and_ground_state": ["The learned potential PET-OMat, first guess at the structure, which DFT may not use (10 atoms): 8 s on 4 vCPUs (Intel Xeon).", "r²SCAN single point, 8 runs (10 atoms): from 10 s (192 k-points, light settings) to 32 s (504 k-points) on 4 vCPUs, summing to 2.3 min.", "r²SCAN single point, 5 runs (spin-polarised, light settings): from 8 s (10 atoms, 160 k-points) to 20 s (20 atoms, 96 k-points) on 16 vCPUs, summing to 65 s.", "r²SCAN relaxation (10 atoms, 192 k-points, 6 steps): 9 s on 16 vCPUs (AMD EPYC).", "r²SCAN single point with band energies (10 atoms, 252 k-points, bands at 202 k-points): 13 s on 16 vCPUs (AMD EPYC).", "Together these used 33 vCPU-minutes."]}}